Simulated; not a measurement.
{"what": "The passage of one Sr atom through monolayer 1H-TaS₂ with O in place of one S of the upper face.", "series": ["Metals through monolayer 1H-TaS₂ with O in place of one S of the upper face (the metal changes)", "Sr through openings in monolayer 1H-TaS₂ (the opening changes)", "Sr through sheets with O in place of one chalcogen of the upper face (the sheet changes)"], "method": "Plane-wave PAW DFT in our DFT code, with a smooth cutoff about 540 eV, Gaussian smearing of 0.1 eV, a dipole correction and a search for lower electronic states at each minimum and top. Structures, and every value that names no other method, are from rev-vdW-DF2 on a shifted 2×2 k-mesh, at its own lattice constant. The values of r²SCAN+rVV10, RPBE are single points at those structures, and not their own minima or saddles. RPBE has no dispersion. In our tests r²SCAN+rVV10 made cells of this sheet magnetic with no guest, which is probably false and makes that method's values noisy. Each value under energies includes the change that rev-vdW-DF2 gave on a shifted 4×4 k-mesh. The periodic cell is neutral, with one guest, and the sheet free-standing, with no substrate, metal film or field. Energies are static, with no zero-point or thermal terms, and with collinear spin and no spin–orbit coupling.", "search": "The learned potential PET-MAD-S 1.6 proposed the structures: it dropped the atom on up to ten spots of each face (or of one, where they're alike) and put it at 16 random places in the sheet, all within 2.5 Å of the defect's middle, and relaxed 8 ways through, of which 1 had its minima relaxed in DFT. The minima and tops given here were then relaxed in rev-vdW-DF2, with every atom free and the cell fixed, the tops by a climbing elastic band. The atom was also dropped into the widest channel in rev-vdW-DF2 itself. The path is the lowest over all those hops, which may be joined through copies by symmetry. Hops that looked far lower than the highest weren't climbed. No path was tried on which the atom stays behind in place of one of the sheet's, so a lower route may exist.", "lab_check": "The barriers are unchecked, as we found no measured one for a metal's passage through a known opening. Against related measurements, mostly on supported sheets or bulk crystals, r²SCAN+rVV10 missed two of our marks. Taking a top under the free atom's energy plus 0.3 eV as passable, it gave 4 of 5 reported outcomes (3 of them inferred with DFT's help), but not the only one that was blocked, Au at bilayer silica. For K on graphene it gave a binding 46% (0.46 eV) stronger, and a height just over 7% lower, than those on graphite, against marks of 25% and 7%. It met our marks on 6 bond lengths in graphene's holes (1.2% off on average; 4 are EXAFS fits of N-doped carbon powders) and on adatoms' sites and magnetism (5 of 6 right, but not Co's site).", "known_errors": "The search can miss a lower path or minimum. A second one, with other random starts and twice the effort, moved 5 of 58 random cases' barriers by over 0.1 eV: one down by 0.4 eV (53%), and four up by 8 to 14%. Another learned potential led DFT to a barrier over 0.1 eV lower in 2 of 27 (by 4 to 5%), and to such a deeper minimum in 1 of 28 (by 7% of its binding). Cells about twice as large moved 10 barriers by 0.05 eV on average (1.5% of their mean, but 45% of the smallest), and their binding energies by up to 7%, though the cases that depend most on the k-mesh weren't among them. In 4 cases VASP, on the same structures, differed by up to 0.02 eV in the barrier (at most 8%) and up to 0.13 eV in the binding energy (29% of that one).", "definitions": "A minimum counts if the guest has pulled none of the sheet's atoms from its place and lies within 3.3 Å of the defect's axis, or else only where no other was found. A landing is the lowest such one that an atom dropped from that side relaxed into, which can lie within the sheet, or at which the proposed paths stopped at over 2.1 Å from the middle on that side, if the way from there has the same top. A barrier is the path's top over that landing, so it leaves out the energy to get away again afterwards. The binding energy is the free atom's and the empty sheet's, less that of the deepest minimum that counts, which needn't lie on the path. A height is over the sheet's middle plane, as that lies about the atom. The solid metal is fcc Sr.", "empty_sheet": {"cell": "Ta16O1S31", "unstrained_lattice_constant_A": 3.325, "faces_are_alike": false, "widest_straight_channel_radius_to_the_nuclei_A": 1.86, "cell_moment_muB": {"rev-vdW-DF2": 0.0, "r²SCAN+rVV10": 0.16, "RPBE": 0.0}, "work_function_of_the_upper_face_eV": 6.12, "about": "This is the lowest form that was found from starts near the plain cut. One whose atoms have hopped to other sites could be lower.", "largest_move_as_the_opening_relaxed_A": 0.2}, "free_atom_moment_muB": {"rev-vdW-DF2": 0.0, "r²SCAN+rVV10": 0.0, "RPBE": 0.0}, "energies": {"barrier_from_above_eV": {"rev-vdW-DF2": 4.21, "r²SCAN+rVV10": 4.35, "RPBE": 3.59}, "barrier_from_below_eV": {"rev-vdW-DF2": 3.66, "r²SCAN+rVV10": 3.74, "RPBE": 3.11}, "binding_energy_eV": {"rev-vdW-DF2": 5.31, "r²SCAN+rVV10": 5.79, "RPBE": 4.65}, "top_over_the_free_atom_eV": {"rev-vdW-DF2": -1.1, "r²SCAN+rVV10": -1.43, "RPBE": -1.07}, "deepest_minimum_over_the_solid_metal_eV": {"rev-vdW-DF2": -3.73}, "top_over_the_solid_metal_eV": {"rev-vdW-DF2": 0.48}, "deepest_minimum_over_an_adatom_on_the_perfect_sheet_eV": {"rev-vdW-DF2": -0.57, "r²SCAN+rVV10": -0.79, "RPBE": -0.54}, "top_over_an_adatom_on_the_perfect_sheet_eV": {"rev-vdW-DF2": 3.64, "r²SCAN+rVV10": 3.56, "RPBE": 3.05}}, "agreement": {"barrier_from_above": "The 3 functionals span 0.76 eV (18% of rev-vdW-DF2's value), and agree on the sign.", "binding_energy": "The 3 functionals span 1.14 eV (21% of rev-vdW-DF2's value), and agree on the sign.", "top_over_the_free_atom": "The 3 functionals span 0.36 eV (33% of rev-vdW-DF2's value), and agree on the sign."}, "rates": {"about": "log₁₀ of the passages a second of an atom at the upper landing, by Arrhenius's law with an assumed, and not calculated, attempt frequency of 10¹³ per second. It leaves out getting away on the far side, and the atom's leaving by easier ways.", "at_100_C": {"rev-vdW-DF2": -43.9, "r²SCAN+rVV10": -45.8, "RPBE": -35.5, "spread_in_decades": 10.3}, "at_400_C": {"rev-vdW-DF2": -18.5, "r²SCAN+rVV10": -19.6, "RPBE": -13.9, "spread_in_decades": 5.7}}, "landing_from_above": {"height_A": 3.1, "nearest_neighbours_A": {"O": [2.26], "S": [2.85, 2.87], "Ta": [3.52, 3.56]}, "guest_hirshfeld_moment_muB": 0.0, "guest_bader_charge_e": 1.57, "largest_move_of_a_sheet_atom_A": 0.15, "cell_moment_muB": {"rev-vdW-DF2": 0.0, "r²SCAN+rVV10": 0.34, "RPBE": 0.0}, "work_function_of_the_upper_face_eV": 4.56}, "landing_from_below": {"height_A": -3.42, "nearest_neighbours_A": {"S": [2.71, 2.72, 2.75]}, "guest_hirshfeld_moment_muB": 0.0, "guest_bader_charge_e": 1.51, "largest_move_of_a_sheet_atom_A": 0.09, "cell_moment_muB": {"rev-vdW-DF2": 0.0, "r²SCAN+rVV10": 0.06, "RPBE": 0.0}, "work_function_of_the_upper_face_eV": 6.05}, "top_of_the_path": {"height_A": -3.44, "nearest_neighbours_A": {"S": [2.81, 2.88, 2.93, 3.11], "Ta": [3.33]}, "guest_hirshfeld_moment_muB": 0.0, "guest_bader_charge_e": 1.53, "sheet_bonds_opened": ["O–Ta from 2.06 to 4.26 Å", "S–Ta from 2.51 to 4.06 Å", "S–Ta from 2.50 to 3.88 Å", "S–Ta from 2.48 to 4.94 Å", "S–Ta from 2.46 to 5.13 Å"], "sheet_bonds_made": ["S–Ta from 4.20 to 2.53 Å"], "largest_move_of_a_sheet_atom_A": 2.73, "cell_moment_muB": {"rev-vdW-DF2": 0.0, "r²SCAN+rVV10": 0.83, "RPBE": 0.0}, "work_function_of_the_upper_face_eV": 5.75, "energy_of_bending_the_sheet_alone_eV": 4.02}, "path": {"about": "From above to below, in rev-vdW-DF2, without the finer mesh. Energies count from the landing from above, and the images' include the smearing's entropy.", "steps": [{"minimum_eV": 0.0, "height_A": 3.1, "nearest_neighbours_A": {"O": [2.26], "S": [2.85, 2.87], "Ta": [3.52, 3.56]}}, {"hop": "climbed", "top_eV": 4.09, "images_height_A": [3.1, 3.08, 3.06, 2.94, 2.8, 2.62, 2.63, 2.63, 2.6], "images_eV": [0.0, 0.8, 2.69, 3.61, 4.09, 3.75, 3.95, 3.41, 3.09], "images_cell_moment_muB": [0, 0, 0, 0, 0, 0, 0, 0, 0], "its_dips_relaxed": [{"minimum_eV": 3.74, "height_A": 2.62, "nearest_neighbours_A": {"O": [2.37], "S": [2.85, 2.99], "Ta": [3.51, 3.63]}}]}, {"minimum_eV": 3.09, "height_A": 2.6, "nearest_neighbours_A": {"O": [2.46], "S": [2.78, 2.8], "Ta": [3.54, 3.6]}}, {"hop": "climbed", "top_eV": 4.1, "images_height_A": [2.6, 2.31, 1.31, 0.64, 0.21, -0.28, -0.76, -0.99, -1.05], "images_eV": [3.09, 3.26, 3.83, 4.03, 4.11, 3.99, 3.76, 3.72, 3.67], "images_cell_moment_muB": [0, 0, 0, 0, 0, 0, 0, 0, 0]}, {"minimum_eV": 3.66, "height_A": -1.05, "nearest_neighbours_A": {"O": [2.43], "S": [2.87, 2.91, 2.94], "Ta": [3.53, 3.56, 3.56, 3.85]}}, {"hop": "climbed", "top_eV": 4.25, "images_height_A": [-1.05, -1.76, -2.01, -2.37, -3.44, -3.62, -3.47, -3.42, -3.42], "images_eV": [3.67, 3.63, 3.95, 4.12, 4.26, 3.98, 3.57, 2.17, 0.56], "images_cell_moment_muB": [0, 0, 0, 0, 0, 0, 0, 0, 0]}, {"minimum_eV": 0.56, "height_A": -3.42, "nearest_neighbours_A": {"S": [2.71, 2.72, 2.75]}}], "crosses_this_far_from_the_axis_A": 1.6}, "structures": {"about": "Cartesian positions in Å, from rev-vdW-DF2, of the guest and of 24 of the sheet's atoms about its way.", "cell": [[13.302, 0.0, 0.0], [-6.651, 11.52, 0.0], [0.0, 0.0, 17.0]], "empty": ["Ta -1.56 0.92 -0.04", "O 0.02 -0.03 0.97", "S 0.00 0.00 -1.77", "S -1.64 2.83 1.54", "S -1.69 2.88 -1.56", "Ta 1.69 -4.79 0.03", "Ta -0.03 -1.82 -0.04", "S 1.62 -2.82 1.55", "S 1.64 -2.88 -1.55", "Ta 1.55 0.95 -0.03", "S 3.25 0.01 1.54", "S 3.32 0.02 -1.54", "Ta 0.03 3.80 -0.02", "S 1.65 2.83 1.56", "S 1.69 2.87 -1.58", "Ta 3.33 -1.94 -0.01", "S 4.98 -2.88 1.57", "S 4.99 -2.88 -1.58", "Ta 5.00 0.95 0.03", "S -3.26 0.00 1.53", "S -3.33 0.02 -1.54", "Ta -3.29 -1.94 -0.02", "S -1.62 -2.84 1.56", "S -1.64 -2.90 -1.58"], "landing_from_above": ["Sr 0.04 0.95 3.00", "Ta -1.62 0.92 -0.15", "O -0.01 0.01 0.95", "S -0.01 0.00 -1.80", "S -1.62 2.80 1.56", "S -1.68 2.89 -1.58", "Ta 1.65 -4.80 0.03", "Ta 0.02 -1.84 -0.11", "S 1.61 -2.82 1.54", "S 1.66 -2.92 -1.58", "Ta 1.62 0.89 -0.15", "S 3.20 0.01 1.57", "S 3.36 0.01 -1.60", "Ta -0.03 3.87 -0.03", "S 1.63 2.81 1.52", "S 1.68 2.90 -1.55", "Ta 3.29 -1.89 -0.03", "S 4.96 -2.87 1.54", "S 4.99 -2.88 -1.52", "Ta 4.96 0.95 0.05", "S -3.19 0.00 1.57", "S -3.35 0.01 -1.60", "Ta -3.33 -1.89 -0.01", "S -1.61 -2.81 1.52", "S -1.67 -2.91 -1.55"], "landing_from_below": ["Sr 1.85 -1.05 -3.47", "Ta -1.58 0.93 -0.04", "O 0.00 -0.01 0.92", "S -0.06 0.04 -1.82", "S -1.64 2.83 1.55", "S -1.70 2.88 -1.56", "Ta 1.70 -4.84 0.06", "Ta -0.02 -1.82 -0.06", "S 1.61 -2.82 1.51", "S 1.64 -2.97 -1.55", "Ta 1.56 0.94 -0.05", "S 3.25 0.02 1.50", "S 3.39 0.06 -1.53", "Ta 0.01 3.80 -0.03", "S 1.64 2.82 1.54", "S 1.69 2.88 -1.59", "Ta 3.34 -1.94 0.00", "S 4.98 -2.87 1.56", "S 4.99 -2.88 -1.59", "Ta 5.06 0.97 0.07", "S -3.26 0.01 1.54", "S -3.35 0.03 -1.55", "Ta -3.30 -1.93 -0.02", "S -1.61 -2.82 1.54", "S -1.65 -2.90 -1.59"], "top_of_the_path": ["Sr 1.36 -0.80 -3.40", "Ta -1.75 0.96 -0.09", "O 0.03 0.39 0.58", "S -0.99 -0.82 -1.86", "S -1.65 2.81 1.61", "S -1.64 2.91 -1.51", "Ta 1.83 -4.78 0.20", "Ta -0.35 -3.14 -1.78", "S 1.59 -2.78 1.57", "S 2.00 -2.99 -1.65", "Ta 1.75 1.09 0.45", "S 3.36 -0.01 1.84", "S 3.19 0.02 -1.26", "Ta -0.03 3.92 0.15", "S 1.64 3.00 1.84", "S 1.64 2.81 -1.31", "Ta 3.37 -1.99 0.25", "S 5.10 -2.85 1.71", "S 5.01 -2.82 -1.43", "Ta 5.02 1.05 0.21", "S -3.31 0.06 1.51", "S -3.63 0.26 -1.63", "Ta -3.51 -1.70 -0.19", "S -1.44 -2.75 0.53", "S -0.45 -3.25 -4.01"]}, "run_times": ["relaxation with rev-vdW-DF2 in our DFT code (3 atoms): 9 s on 8 vCPUs (AMD EPYC).", "starting structures, relaxed by the learned potential PET-MAD-S 1.6 (48 atoms): 43 s on 4 vCPUs (AMD EPYC).", "rev-vdW-DF2 relaxations in our DFT code, with searches for lower electronic states, 16 runs (48 to 49 atoms): 152 to 1,120 s each on 16 vCPUs (AMD EPYC, AMD EPYC 9755, Intel Xeon).", "a search for resting places and paths, by the learned potential PET-MAD-S 1.6 (49 atoms): 1,358 s on 8 vCPUs (AMD EPYC).", "rev-vdW-DF2 climbing elastic band in our DFT code, with a search for lower electronic states at its top, 3 runs (49 atoms): 1,054 to 4,594 s each on 16 vCPUs (Intel Xeon).", "single points in our DFT code, with searches for lower electronic states, by rev-vdW-DF2, r²SCAN+rVV10, RPBE, 5 runs (1 to 49 atoms): 243 to 4,381 s each on 16 vCPUs (AMD EPYC, AMD EPYC 9755, Intel Xeon).", "single points in our DFT code, with searches for lower electronic states, by rev-vdW-DF2 (48 atoms): 230 s on 16 vCPUs (AMD EPYC 9755).", "rev-vdW-DF2 relaxation of the solid metal in our DFT code (1 atoms): 33 s on 8 vCPUs (Intel Xeon)."]}